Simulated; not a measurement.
{"formula": "Tl3B3Se10", "space_group": "P-1", "property": "relaxed structure and formation energy", "method": {"name": "r²SCAN", "program": "our DFT code", "known_error": "On compounds other than oxides and halides in our tests, it missed measured formation enthalpies by 0.06 eV per atom and volumes by 1.6% on average. Its competing phases and elements may have used any of our builds. Put on one zero, their energies agreed within 0.13 meV per atom in nine of ten, but about one magnetic run in fifty ended in another state."}, "notes": ["The values with spin–orbit coupling rest on a further run, with no atom moved. All the others leave it out. In our tests on six compounds, our DFT code and VASP differed by 0.01 eV per atom on average in the coupling's effect on the formation energy.", "The hull is built from a list of measured and predicted phases of these elements, in the same method. Most of those were relaxed by a learned potential and then loosely by DFT, which in a few left the potential's cell as it was.", "Without spin–orbit coupling, which lowers free atoms of Tl, Pb, Bi and Po, the cohesive energy is too high.", "A label such as Tl1 counts that element's sites, in the structure's order.", "Our list of phases has no other structure of this formula, so none was compared.", "The gap in r²SCAN is typically 20 to 30% too narrow, by our tests."], "caution": "Some of these results are doubtful; see the notes after them.", "structure": {"cell": {"a": 7.213, "b": 8.244, "c": 14.699, "alpha": 104.66, "beta": 94.97, "gamma": 93.57}, "sites": [["Tl", "2i", 0.014, 0.3728, 0.2943], ["Tl", "2i", 0.2663, 0.9411, 0.3433], ["Tl", "2i", 0.3207, 0.6807, 0.9782], ["B", "2i", 0.1051, 0.1237, 0.9164], ["B", "2i", 0.2587, 0.2216, 0.7409], ["B", "2i", 0.3602, 0.4177, 0.5893], ["Se", "2i", 0.0688, 0.2978, 0.8388], ["Se", "2i", 0.1416, 0.2499, 0.0562], ["Se", "2i", 0.1444, 0.0184, 0.1279], ["Se", "2i", 0.157, 0.2474, 0.6107], ["Se", "2i", 0.2233, 0.5612, 0.514], ["Se", "2i", 0.2964, 0.9714, 0.7238], ["Se", "2i", 0.3409, 1.0025, 0.8891], ["Se", "2i", 0.4704, 0.7426, 0.4862], ["Se", "2i", 0.4801, 0.6511, 0.2132], ["Se", "2i", 0.4785, 0.5719, 0.7157]], "relaxed_in": "r²SCAN", "before_relaxation": {"source": "a measured one from the Crystallography Open Database", "space_group": "P-1", "cell": {"a": 7.099, "b": 8.072, "c": 14.545, "alpha": 105.24, "beta": 95.82, "gamma": 92.79}, "sites": [["Tl", "2i", 0.0192, 0.3842, 0.2898], ["Tl", "2i", 0.2456, 0.9631, 0.3491], ["Tl", "2i", 0.3361, 0.6681, 0.977], ["B", "2i", 0.096, 0.1225, 0.9154], ["B", "2i", 0.256, 0.2114, 0.7393], ["B", "2i", 0.364, 0.4133, 0.5904], ["Se", "2i", 0.0696, 0.298, 0.8364], ["Se", "2i", 0.1433, 0.2543, 0.0568], ["Se", "2i", 0.1544, 0.0198, 0.1274], ["Se", "2i", 0.1586, 0.2373, 0.606], ["Se", "2i", 0.2209, 0.5588, 0.5129], ["Se", "2i", 0.2935, 0.957, 0.7222], ["Se", "2i", 0.3377, 0.9918, 0.8886], ["Se", "2i", 0.46, 0.7483, 0.487], ["Se", "2i", 0.4711, 0.6647, 0.2151], ["Se", "2i", 0.4832, 0.5677, 0.7185]]}}, "values": {"formation_energy_eV_per_atom": -0.289, "energy_above_hull_meV_per_atom": 2, "cohesive_energy_eV_per_atom": 3.42, "band_gap_eV": 1.61, "gap_is_direct": false, "least_direct_gap_eV": 1.67, "density_g_per_cm3": 5.68, "volume_Å3_per_atom": 26.23, "magnetic_order": "none", "formation_energy_with_spin_orbit_eV_per_atom": -0.26, "band_gap_with_spin_orbit_eV": 1.54, "least_direct_gap_with_spin_orbit_eV": 1.59, "dimensions_of_bonding": 3, "is_polar": false, "nearest_neighbours_Å": {"B–Se": 2.04, "Tl–Se": 3.23}, "neighbours": {"Tl1": "9 Se at 3.37 to 3.77 Å [1 more Se at 4.12 Å]", "Tl2": "7 Se at 3.23 to 3.54 Å [2 more Se at 4.24 to 4.27 Å]", "Tl3": "7 Se at 3.24 to 3.84 Å [3 more Se at 3.98 to 4.04 Å]", "B1, B2 and B3": "4 Se at 2.04 to 2.08 Å", "Se1": "2 B at 2.06 and 2.08 Å (99° apart) and 3 Tl (1 at 3.54, 1 at 3.58 and 1 at 3.77 Å)", "Se2, Se5, Se6, Se7, Se8 and Se10": "1 B at 2.04 to 2.05 Å, 1 Se at 2.36 to 2.40 Å (B–Se–Se 93 to 104°) and 2 Tl at 3.24 to 3.68 Å", "Se3": "1 B at 2.05 Å, 1 Se at 2.40 Å (B–Se–Se 107°) and 3 Tl (1 at 3.44, 1 at 3.47 and 1 at 3.54 Å)", "Se4": "2 B at 2.06 and 2.07 Å (101° apart) and 2 Tl at 3.44 and 3.53 Å", "Se9": "1 B at 2.07 Å, 1 Se at 2.36 Å (B–Se–Se 97°) and 3 Tl (1 at 3.23, 1 at 3.62 and 1 at 3.84 Å)"}, "shortest_distances_of_other_pairs_Å": {"Tl–B": 3.62}, "lowest_mixture_of_other_formulas": [{"formula": "Tl2B2Se7", "space_group": "C2/c", "share_of_atoms": 0.948, "formation_energy_eV_per_atom": -0.287, "structure_is_from": "the Materials Project"}, {"formula": "Tl4B9Se9", "space_group": "P-1", "share_of_atoms": 0.029, "formation_energy_eV_per_atom": -0.359, "structure_is_by_analogy": true}, {"formula": "Tl3BSe3", "space_group": "P2_1/m", "share_of_atoms": 0.023, "formation_energy_eV_per_atom": -0.401, "structure_is_from": "the Materials Project"}], "energy_above_that_mixture_meV_per_atom": 2}, "measured": ["Measured at an unlisted temperature: a = 7.099 Å, b = 8.072 Å, c = 14.545 Å, α = 105.24°, β = 95.82° and γ = 92.79° (Lindemann et al., Zeitschrift für anorganische und allgemeine Chemie, 2001; COD 1510955). The relaxed volume is 5.2% larger. In the measured cell, the relaxed fractional coordinates put every atom within 0.24 Å of its measured place.", "Measured: volume 24.92 Å³/atom (diffraction)."], "notes_on_the_results": {"notes": ["DFT reaches this structure both by itself and after a learned potential has taken the relaxation's first steps. No distortion of lower symmetry was looked for, except any that an order of spins or orbitals brings, so the crystal may be unstable against one.", "Its volume ends 5% larger than in the measured structure from which it began, which is beyond the usual error.", "Through its 9 Se, Tl1 shares a face with 1 B, edges with 3 Tl and 1 B, and corners with 5 Tl and 6 B. Through its 7 Se, Tl2 shares edges with 3 Tl and 3 B, and corners with 4 Tl and 3 B. Through its 7 Se, Tl3 shares edges with 4 Tl and 2 B, and corners with 3 Tl and 4 B. Through its 4 Se, B1 shares edges with 2 Tl, and corners with 6 Tl and 1 B (B–Se–B 99°). Through its 4 Se, B2 shares edges with 4 Tl, and corners with 2 Tl and 2 B (B–Se–B 99 to 101°). Through its 4 Se, B3 shares a face with 1 Tl, and corners with 5 Tl and 1 B (B–Se–B 101°).", "The formation energy is relative to hcp Tl, α-rhombohedral B and trigonal Se.", "The relaxed crystal is itself among the listed phases, one from the Materials Project, and the Materials Project or the COD lists a sample in its space group.", "No moments survive from a start with parallel spins.", "The band gap is indirect, from Γ to a point near k = (0.44, −0.4, 0.04). The least direct gap lies at a point near k = (0.45, −0.32, 0.11). Here k is in the reciprocal axes of the conventional cell."]}, "run_times": {"relaxation_and_ground_state": ["The learned potential PET-MAD, first guess at the structure, which DFT may not use (32 atoms): 10 s on 4 vCPUs (AMD EPYC).", "Our DFT code, r²SCAN single point, 2 runs (32 atoms, 12 k-points, spin-polarised): 16 to 17 s each on 16 vCPUs (AMD EPYC).", "Our DFT code, r²SCAN single point (32 atoms, 8 k-points): 19 s on 4 vCPUs (AMD EPYC).", "Our DFT code, r²SCAN relaxation, 4 runs (32 atoms): from 16 s (8 k-points, 5 steps) to 43 s (12 k-points, 10 steps) on 16 vCPUs (AMD EPYC), summing to 1.9 min.", "Our DFT code, r²SCAN single point with band energies, 4 runs (32 atoms, 12 k-points): from 17 s (bands at 15 k-points) to 43 s (bands at 66 k-points) on 16 vCPUs (AMD EPYC), summing to 2.0 min.", "Our DFT code, r²SCAN+SOC single point with band energies (32 atoms, 8 k-points, bands at 15 k-points): 51 s on 16 vCPUs (AMD EPYC).", "Together these used 87 vCPU-minutes."]}}